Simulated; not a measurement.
{"formula": "NaSi3BO8", "space_group": "P-1", "property": "the elastic constants, and the bulk, shear and Young's moduli", "method": {"name": "small strains, starting from the crystal as relaxed in revTPSS", "program": "VASP 6.6.1", "run_in": "revTPSS", "as_run": ["VASP strained the relaxed crystal, in revTPSS."], "by_quantity": ["bulk modulus: revTPSS, Hill's mean"], "in_general": "The cell is strained slightly along each independent direction, its atoms are relaxed, and the elastic constants are read from the stresses, in the ground state's own method and magnetic order. The moduli are Hill's means for a dense polycrystal at 0 K. They say how a perfect crystal gives at first, and nothing of when it yields or breaks. Our DFT code, VASP or ABINIT gives the forces and stresses, and our own scripts fit the constants to them. Outside our DFT code they also relax the atoms, and they correct VASP's stress for its cutoff."}, "notes": ["VASP strained the relaxed crystal, in revTPSS."], "structure": {"cell": {"a": 6.865, "b": 7.252, "c": 7.504, "alpha": 114.88, "beta": 100.87, "gamma": 106.97}, "sites": [["Na", "2i", 0.1329, 0.2648, 0.2501], ["Si", "2i", 0.2094, 0.8153, 0.1975], ["Si", "2i", 0.3208, 0.8068, 0.6036], ["Si", "2i", 0.355, 0.5509, 0.8235], ["B", "2i", 0.2221, 0.1752, 0.8513], ["O", "2i", 0.0043, 0.1442, 0.8717], ["O", "2i", 0.2055, 0.7091, 0.3517], ["O", "2i", 0.2117, 0.9461, 0.7476], ["O", "2i", 0.2339, 0.6505, 0.9844], ["O", "2i", 0.2726, 0.2844, 0.7317], ["O", "2i", 0.2758, 0.5768, 0.6154], ["O", "2i", 0.3819, 0.3078, 0.0708], ["O", "2i", 0.4165, 0.06, 0.3239]], "relaxed_in": "revTPSS", "starting_structure": "a measured one from the Crystallography Open Database"}, "values": {"bulk_modulus_in_GPa": 66, "shear_modulus_in_GPa": 46, "Young's_modulus_in_GPa": 111}, "notes_on_the_results": {"notes": ["Elastic constants in GPa (atoms relaxed under strains of about 1%, x along a and y in the plane of a and b): C₁₁ = 208, C₁₂ = 8.3, C₁₃ = 45.1, C₂₂ = 155, C₂₃ = 34.9, C₃₃ = 104, C₄₄ = 54.9, C₅₅ = 36.4, C₆₆ = 34.3, C₁₄ = −0.5, C₁₅ = 13.0, C₁₆ = 5.3, C₂₄ = −31.1, C₂₅ = 4.7, C₂₆ = −12.0, C₃₄ = −20.3, C₃₅ = 4.8, C₃₆ = 6.1, C₄₅ = −0.3, C₄₆ = 5.7, C₅₆ = −4.2.", "A polycrystal, by Hill's mean: bulk modulus 65.6 GPa, shear modulus 45.6 GPa, Young's modulus 111 GPa, Poisson's ratio 0.22."]}, "run_times": {"this_calculation": ["The learned potential PET-OMat, finite-difference Hessian to precondition DFT's relaxation, 13 runs (26 atoms): 13 to 23 s each on 4 vCPUs, summing to 4.0 min.", "VASP, revTPSS relaxation in a fixed cell for the elastic constants, 13 runs (26 atoms, 64 k-points): from 8.6 min (2 steps) to 22 min (5 steps) on 16 vCPUs, summing to 3.1 h.", "Together these used 50 vCPU-hours."]}}